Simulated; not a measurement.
{"formula": "MgZnS2", "space_group": "P-4m2", "property": "point defect", "of": {"defect": "interstitial H"}, "method": {"name": "DD-RSH-CAM supercell at one k-point, with the atoms held where r²SCAN left them after a search in PBEsol, and corrected for its size", "program": "VASP 6.6.1, with our DFT code for the band gap and the permittivities, and pydefect 0.10.1 for the correction", "known_error": "Hydrogen's levels were 0.13 eV from measured ones on average in eight semiconductors, though in wide gaps it came out deep where a shallow state is also seen."}, "notes": ["Charges from +1 to −1 were calculated, in a supercell of 48 atoms whose images lie 10.3 Å apart. There, at one mean-value k-point, away from Γ, VASP relaxed ten defect structures with PBEsol, and then, with r²SCAN, the best at each charge that the defect held. A relaxation stops, often at its first step in the second functional, once it is predicted to gain under 4 meV more in the first or 8 meV in the second, and that gain is counted. One that runs out of steps may have up to 50 meV left. The size correction (after Kumagai and Oba) uses a static permittivity of 7.2 to 7.5 by axis.", "VASP then ran DD-RSH-CAM on four of the defect's structures and on the perfect cell, with the atoms held. Those are the states that were stable in r²SCAN or might become so, and the hybrid hasn't tested any other charge. The valence-band top is the perfect cell's highest level, moved by r²SCAN's step from its k-point to the true top, and the gap of 4.7 eV is DD-RSH-CAM's by our DFT code. DD-RSH-CAM's share of exact exchange falls from 100% at short range to 22% at long range, which is the inverse of the crystal's electronic permittivity, and is half way between at 0.4 Å.", "Only its likeliest places were calculated, so a lower one may have been missed. Only the nearest neighbours are listed, so longer bonds may be left out.", "The remaining notes are on the crystal's structure and ground state.", "The gap in r²SCAN is typically 20 to 30% too narrow, by our tests."], "structure": {"cell": {"a": 3.901, "c": 5.545}, "sites": [["Mg", "1a", 0, 0, 0], ["Zn", "1c", 0.5, 0.5, 0.5], ["S", "2g", 0, 0.5, 0.2626]], "relaxed_in": "r²SCAN", "starting_structure": "a calculated one from the Materials Project"}, "values": {"host_band_gap_eV": 4.71, "stable_charges": [1, -1], "transition_levels": [{"charges": "+1/-1", "above_valence_band_eV": 2.99, "below_conduction_band_eV": 1.72}]}, "ground_state": {"method": "r²SCAN", "program": "our DFT code", "energy_above_hull_meV_per_atom": 31, "magnetic_order": "none"}, "notes_on_the_results": {"notes": ["As the Fermi level rises through the gap, the defect's charge goes from +1 to −1. (+1/−1) lies 2.99 eV above the valence-band top and 1.72 eV below the conduction-band bottom. It takes more than one electron at once (negative U), and there the charge 0 lies 0.73 eV higher.", "Counting from the valence-band top, the study from r²SCAN's energies, in HSE06's gap of 3.8 eV, has (+1/−1) at 2.34 eV. That puts (+1/−1) 1.47 eV below HSE06's conduction-band bottom.", "At a charge of +1, it has 1 S at 1.35 Å, and one Zn atom has moved 0.8 Å away from it. At a charge of −1, it has 1 Zn at 1.73 Å and 2 Mg at 2.01 Å."]}, "run_times": {"this_property": ["Our DFT code, r²SCAN DFPT permittivity and Born charges with their ground state (4 atoms, 96 k-points, further k-points of its own for the field's response): 17 s on 4 vCPUs (Intel Xeon Platinum 8488C).", "Our DFT code, RPA@r²SCAN dielectric matrix at one q-point with its ground state (4 atoms, 4 k-points, 757 empty bands, 150 eV screening cutoff): 4 s on 4 vCPUs (AMD EPYC).", "Our DFT code, DD-RSH-CAM single point (4 atoms, 64 k-points): 5 s on 16 vCPUs (AMD EPYC).", "Our DFT code, r²SCAN single point (4 atoms, 96 k-points): 4 s on 4 vCPUs (AMD EPYC).", "Our DFT code, HSE06 single point (4 atoms, 64 k-points): 4 s on 16 vCPUs (AMD EPYC).", "Our DFT code, r²SCAN single point with band energies (4 atoms, 216 k-points, bands at 4 k-points): 5 s on 4 vCPUs (Intel Xeon 6975P-C).", "Our DFT code, r²SCAN DFPT Γ-point phonons, permittivity and Born charges with their ground state (4 atoms, 96 k-points, further k-points of its own for the field's response): 24 s on 4 vCPUs (Intel Xeon 6975P-C).", "pydefect, finite-size charge corrections, 16 runs: 2 to 3 s each on 4 vCPUs, summing to 34 s.", "Its runs, timed or not, include those on the perfect crystal, and the semilocal search for the defect's structures."]}}